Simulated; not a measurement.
{"formula": "TiSn3O8", "space_group": "Immm", "property": "point defect", "of": {"defect": "V on Sn's site", "site": ["Sn", "2b", 0, 0.5, 0.5]}, "method": {"name": "r²SCAN supercell at one k-point, searched from several starting structures in PBEsol, relaxed in VASP, given its energies by single points in our DFT code, corrected for its size, and set against HSE06's band edges, with VASP's changes of energy in a larger supercell of 252 atoms", "program": "VASP 6.6.1 for the supercells' structures, with our DFT code for their energies, our DFT code for the band edges and the permittivity, and pydefect 0.10.1 for the correction", "known_error": "Twenty-nine levels of Ti to Cu, nearly all in tetrahedral semiconductors, were 0.2 eV from measured ones on average, but both in gaps of over 3.5 eV were 0.8 too high; formation energies were 0.5 eV off for Schottky and Frenkel pairs, nearly all in halides, and a like calculation of neutral oxygen vacancies was 0.8 eV off; those tests had no larger supercell. All those tests but the oxygen vacancies' had VASP's energies for the supercells, and not our DFT code's. The cells weren't relaxed again in our DFT code, which would usually change the energies only slightly. A capture's relaxation and emission peak are more sensitive to that."}, "notes": ["Where V has a partly filled d or f shell, its levels are less sure, since r²SCAN misplaces such a shell.", "Only the nearest neighbours are listed, so longer bonds may be left out. An element's sites are numbered in the order in which the structure lists them. In such a compound of Ti, HSE06's gap may be too wide as well as too narrow, and the levels' depths err with it. The edges' error also passes into the formation energies of charged states, and of those with a shallow or localised carrier.", "The remaining notes are on the crystal's structure and ground state.", "The gap in r²SCAN is typically 20 to 30% too narrow, by our tests."], "structure": {"cell": {"a": 6.291, "b": 6.669, "c": 6.681}, "sites": [["Ti", "2a", 0, 0, 0], ["Sn", "2b", 0, 0.5, 0.5], ["Sn", "4f", 0.2492, 0.5, 0], ["O", "4g", 0, 0.2997, 0], ["O", "4h", 0, 0.1964, 0.5], ["O", "8m", 0.2392, 0, 0.1906]], "relaxed_in": "r²SCAN", "starting_structure": "an ordered model of a disordered alloy, made by putting other elements into a structure from the Materials Project or the Crystallography Open Database and relaxing it with the learned potential PET-OMat"}, "values": {"host_band_gap_eV": 3.76, "stable_charges": [1, 0, -1], "transition_levels": [{"charges": "+1/0", "above_valence_band_eV": 1.8, "below_conduction_band_eV": 1.96}, {"charges": "0/-1", "above_valence_band_eV": 2.82, "below_conduction_band_eV": 0.94}], "formation_energy_with_fermi_level_at_valence_band_top_eV": {"+1": -1.67, "0": 0.13, "-1": 2.96}, "formation_energy_with_fermi_level_in_mid_gap_eV": 0.13, "growth_for_these_energies": {"favours_the_defect": "most", "chemical_potentials_from_elements_at_0_K_eV": {"V": -3.98, "Sn": -1.71}, "in_equilibrium_with": ["the phases into which the crystal would decompose, in its place", "solid TiO₂ from the Materials Project", "solid V₉O₁₇", "solid V₆O₁₃ from the Materials Project"]}, "unpaired_electrons": {"+1": 0, "0": 1, "-1": 2}, "capture_of_a_carrier": {"charge_before": 1, "captures": "electron", "zero_phonon_line_eV": 1.96, "relaxation_energy_eV": 0.93, "mean_phonon_energy_meV": 74, "huang_rhys_factor": 12.5, "classical_barrier_to_nonradiative_capture_eV": 0.28, "emission_peak_if_radiative_eV": 1.03, "emission_width_at_300_K_eV": 0.66}}, "ground_state": {"method": "r²SCAN", "program": "our DFT code", "energy_above_hull_meV_per_atom": 28, "magnetic_order": "none"}, "notes_on_the_results": {"notes": ["Charges from +1 to −1 were calculated, in a supercell of 96 atoms whose images lie 11.3 Å apart. There, at one mean-value k-point, away from Γ, VASP relaxed 28 defect structures with PBEsol, and then, with r²SCAN, the best at each charge that the defect held. A relaxation stops, often at its first step in the second functional, once it is predicted to gain under 4 meV more in the first or 8 meV in the second, and that gain is counted. One that runs out of steps may have up to 50 meV left. The size correction (after Kumagai and Oba) uses a static permittivity of 19 to 23 by axis. Each of two sites of Sn had its own search through the charges. The numbers here are for the site Sn1, on which the defect costs least in r²SCAN, to within 0.05 eV, at a charge of 0.", "Aligned by the mean electrostatic potential, HSE06's valence-band top lies 0.83 eV below r²SCAN's, and its conduction-band bottom 0.48 eV above r²SCAN's, whose gap is 2.46 eV with the supercell's settings. These values leave out spin–orbit coupling, which hardly changes the ground state's gap. Unless it is said below, a deep level stays put while those edges move, so its depth changes by that edge's shift.", "The formation energies and levels are from single points in our DFT code with r²SCAN, at the same k-point, on the structures that VASP relaxed: the perfect cell's and the defect's at charges of +1, 0 and −1. The elements' energies are our DFT code's too, as the chemical potentials are. The structures, the spins, the orbitals that decide which states count, the changes in the larger supercell and the relaxation that follows a capture are VASP's. So are r²SCAN's own gap and band edges above, and the energy by which the perfect crystal traps a carrier, which therefore compares only roughly with the energies here. Any other structure's energy is VASP's, plus the two codes' difference at the nearest of those charges.", "With r²SCAN, VASP also relaxed the states that are stable or nearly so in a larger supercell, of 252 atoms whose images lie 14.8 Å apart, and corrected them likewise. That changed their energies by −0.01 eV at +1, −0.04 eV at 0 and −0.01 eV at −1. The results include those changes, while the structures, the relaxation that follows a capture and any other state's energy are the first cell's. Counting from the valence-band top, the first cell alone gave (+1/0) at 1.83 eV; (0/−1) at 2.80 eV.", "At a charge of +1, it has 6 O at 1.85 to 1.94 Å, where Sn had 6 O at 2.02 to 2.08 Å. At a charge of 0, with one unpaired electron and 88% of the atoms' spin on one V, it has 6 O at 1.91 to 2.02 Å, where Sn had 6 O at 2.02 to 2.08 Å. At a charge of −1, with two unpaired electrons and 91% of the atoms' spin on one V, it has 6 O at 1.97 to 2.06 Å, where Sn had 6 O at 2.02 to 2.08 Å.", "These energies put the crystal 28 meV per atom above its competing phases of other formulas, which is within the functional's error, so it is taken as level with them, which narrows the chemical potentials' range or fixes them.", "At a charge of +1 the defect can capture an electron from the conduction-band bottom, which frees 1.96 eV. The atoms then move, by 1.4 amu^½ Å in mass-weighted distance, and give 0.93 eV to phonons, so the emission peaks at 1.03 eV. Of that relaxation, 0.30 eV is the correction for the cell's size, mostly for the ions' polarisation beyond it. The motion and its forces are only those within the cell. By the forces that set off that motion, the phonons' mean energy is 74 meV, and so the Huang–Rhys factor is 13. That makes the band 0.62 eV wide at half its height in the cold, and 0.66 eV at 300 K. The two states' parabolas cross 0.28 eV up, which is the classical barrier to capture without light. Any error in HSE06's gap passes into these energies. Stiff modes rule the phonons' mean energy, so the Huang–Rhys factor is a lower bound. This isn't the light of a transition within V's own d or f shells, which wasn't calculated. The electron is taken from its band's edge, though by this method it first traps itself in this crystal, by 0.31 eV, which would lower the zero-phonon line by as much. In our tests in GaN, this method's emission peaks were 0.15 to 0.9 eV too low.", "The levels on the other site are only for information, and are from r²SCAN's energies in the first supercell, counted from HSE06's valence-band top. On Sn2 it costs 0.17 eV more in mid-gap, and has (+1/0) at 1.85 eV; (0/−1) at 2.90 eV.", "O₂ is taken as no richer than at 1000 K and 1 bar, and all else is at 0 K. With the Fermi level less than 1.67 eV above the valence-band top, or less than 0.81 eV below the conduction-band bottom, its energy is below zero, so it would form until it had pushed the Fermi level back."]}, "run_times": {"this_property": ["Our DFT code, r²SCAN single point, 5 runs: from 6 s (12 atoms, 4×4×4 k-mesh) to 3.9 min (96 atoms, 1 k-point, spin-polarised, charged cell) on 4 vCPUs (Intel Xeon), summing to 10 min.", "Our DFT code, HSE06 single point with band energies (12 atoms, 4×4×4 k-mesh, bands at 1 k-point): 25 s on 16 vCPUs (Intel Xeon).", "Our DFT code, r²SCAN single point with band energies (12 atoms, 5×5×5 k-mesh, bands at 4 k-points): 8 s on 4 vCPUs (Intel Xeon 6975P-C).", "Our DFT code, r²SCAN DFPT Γ-point phonons, permittivity and Born charges with their ground state (12 atoms, 108 k-points, further k-points of its own for the field's response): 29 s on 16 vCPUs (Intel Xeon).", "pydefect, finite-size charge corrections, 29 runs: 2 to 3 s each on 4 vCPUs (AMD EPYC), summing to 60 s.", "Its runs, timed or not, include those on the perfect crystal, and any on an element, but not those behind its hull of competing phases."]}}